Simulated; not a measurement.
{"formula": "V6MnSi", "space_group": "Pm-3", "property": "magnetic ordering temperature, exchange couplings and magnons", "method": {"name": "r²SCAN linear response, with a classical Monte Carlo", "program": "The DFT code and UppASD 6.0.2"}, "notes": ["The spins are turned slightly, with all the electrons free to relax, and the energy is mapped on E = −Σ J e·e over pairs of unit vectors, so a positive J favours parallel spins.", "The Curie–Weiss temperature is much rougher than an ordering temperature, and can have the wrong sign where couplings compete.", "A coupling's neighbours are the number of such pairs that an atom of its first site has, on average.", "The remaining notes are on the crystal's structure and ground state.", "r²SCAN can give a metal moments that are too large, or that the real one lacks, and can choose the wrong order."], "caution": "Some of these results are doubtful; see the notes after them.", "values": {"curie_temperature_K": 289, "mean_field_temperature_K": 397, "curie_weiss_temperature_K": -469, "model_keeps_the_order": true, "magnon_bandwidth_meV": 283, "mean_spins_with_what_they_induce_μB": {"V": 0.31, "Mn": 2.0}, "chief_couplings": [{"pair": "V–V", "distance_Å": 2.31, "neighbours": 1, "spins": "parallel", "J_meV": -3.2}, {"pair": "V–V", "distance_Å": 2.37, "neighbours": 1, "spins": "parallel", "J_meV": -7.0}, {"pair": "V–V", "distance_Å": 2.87, "neighbours": 8, "spins": "parallel", "J_meV": -1.8}, {"pair": "V–Mn", "distance_Å": 2.61, "neighbours": 2, "spins": "opposed", "J_meV": -16.4}, {"pair": "V–Mn", "distance_Å": 4.23, "neighbours": 2, "spins": "opposed", "J_meV": -6.4}, {"pair": "V–Mn", "distance_Å": 5.36, "neighbours": 4, "spins": "opposed", "J_meV": -1.3}, {"pair": "Mn–Mn", "distance_Å": 4.68, "neighbours": 6, "spins": "parallel", "J_meV": -4.2}]}, "structure": {"cell": {"a": 4.681}, "sites": [["V", "6f", 0.247, 0, 0.5], ["Mn", "1a", 0, 0, 0], ["Si", "1b", 0.5, 0.5, 0.5]], "relaxed_in": "r²SCAN", "starting_structure": "a calculated one from the Alexandria database"}, "ground_state": {"method": "r²SCAN", "program": "dft", "energy_above_hull_meV_per_atom": 30, "magnetic_order": "ferrimagnetic"}, "notes_on_the_results": {"notes": ["In this calculation it is a metal.", "All of one atom's couplings add up to: V +23.5, Mn +296 meV. In such a sum each counts as positive where it favours this order. The model fades them out between 12 and 24 Å, and each sum is of the faded ones, though the chief couplings are given whole. In the model, parallel spins lie 94 meV per spin above this order, with the structure held.", "In the model this order is stable against every small turn, so no spiral, canting or other order lies lower.", "Pairs with the small moments of V carry 95% of the couplings. Such moments change their size as they turn, which the model leaves out, so the temperatures are rough. Couplings that oppose this order cancel 40% of those that favour it. The Monte Carlo's figure is sensitive to errors in that share. In a ferrimagnet the Curie–Weiss temperature describes only the susceptibility far above the transition, and says little about the transition itself.", "The magnons are from linear spin-wave theory without anisotropy, and the long waves' energy doesn't go as the square of their wavevector, so no stiffness is given for them. The higher magnons would be broadened by the electrons' spin flips.", "The response is on a k-mesh of 864 points, with a smearing of 0.1 eV.", "A metal's distant couplings converge slowly. In our test on 142 metals of up to 16 atoms, by the force theorem, a k-mesh 1.5 times as fine, with the couplings faded out by 36 Å, changed the mean-field temperature by a median 1%. It changed those stiffnesses and magnon speeds that we would give as values by a median 3%, and one in ten by over 14%, and it reversed the order's stability against small turns in 9 of the metals."]}, "run_times": {"this_property": ["r²SCAN single point (8 atoms, 128 k-points, spin-polarised, light settings): 7 s on 4 vCPUs (AMD EPYC).", "r²SCAN single point with exchange couplings (8 atoms, 864 k-points, spin-polarised): 9.8 min on 8 vCPUs (Intel Xeon).", "UppASD, classical Heisenberg Monte Carlo temperature scan with the model's ground state and spin waves (7 spins and 13,997 couplings per cell, supercells of some thousands of spins): 12 min on 4 vCPUs (AMD EPYC).", "Together these used 2.1 vCPU-hours."]}}